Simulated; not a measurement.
{"formula": "LaY2PuO8", "space_group": "Cmmm", "property": "effective masses", "method": {"name": "r²SCAN without spin–orbit coupling or phonons, as the bare bands' conductivity masses, averaged over each edge's carriers at 300 K", "program": "The DFT code and BoltzTraP2 26.3.1", "known_error": "We have no test on magnets or on bands as narrow as its electrons', whose masses depend strongly on the functional, and whose real carriers often hop as small polarons."}, "notes": ["A carrier's mass is the harmonic mean over directions.", "The distance to the next band is the least at one k-point, among the states within 0.1 eV of the edge.", "The masses are averaged over magnetic domains.", "The moments are held in their order, which a real crystal may have lost at 300 K. Another order, even of nearly the same energy, can halve or double a heavy mass.", "Values are capped at 50 mₑ. A heavier mass is only rough, and the interpolation's noise can make it far too light.", "In reality an actinide's 5f bands are much changed by spin–orbit coupling and by correlation, which are left out, so the figures for any edge that is made of them are only a rough guide.", "The remaining notes are on the crystal's structure and ground state.", "A partly filled 5f shell has several states in r²SCAN, and a calculation can end in one that is up to 0.1 eV per atom above the lowest, with another gap and another ranking of the magnetic orders.", "r²SCAN puts the filled 5f levels of plutonium too high and the empty ones too low, so the real gap may be much wider than r²SCAN's, as it was by 1.5 to 2 eV in our tests of three dioxides.", "With spin–orbit coupling a gap in r²SCAN is usually too narrow, so it needn't be nearer the real one than the gap without.", "r²SCAN can choose the wrong magnetic order, or give one to a crystal that really has none."], "caution": "Some of these results are doubtful; see the notes after them.", "structure": {"cell": {"a": 7.181, "b": 7.191, "c": 7.15}, "sites": [["La", "2a", 0, 0, 0], ["Y", "4l", 0, 0.5, 0.2442], ["Pu", "2d", 0, 0, 0.5], ["O", "4g", 0.3178, 0, 0], ["O", "4h", 0.2786, 0, 0.5], ["O", "8n", 0, 0.1866, 0.291]], "relaxed_in": "r²SCAN", "starting_structure": "a calculated one from the Alexandria database"}, "values": {"electron_mass_mₑ": 24, "electron_masses_by_direction_mₑ": {"along c": 14, "along b": 33, "along a": 43}, "electron_density_of_states_mass_mₑ": 14, "effective_density_of_conduction_states_at_300_K_per_cm3": 1.4e+21, "distance_to_the_next_conduction_band_of_its_spin_eV": 0.0, "hole_mass_mₑ": 1.0, "hole_masses_by_direction_mₑ": {"along a": 0.36, "along c": 7.6, "along b": "over 50"}, "hole_density_of_states_mass_mₑ": 4.3, "effective_density_of_valence_states_at_300_K_per_cm3": 2.3e+20, "distance_to_the_next_valence_band_of_its_spin_eV": 0.66}, "ground_state": {"method": "r²SCAN", "program": "dft", "energy_above_hull_meV_per_atom": 105, "magnetic_order": "antiferromagnetic"}, "notes_on_the_results": {"notes": ["Holes: 0.36 mₑ along a, 7.58 along c and 59 along b, with a harmonic mean of 1.02. Their density-of-states mass, with all bands and valleys, is 4.32 mₑ. At the edge's own wavevector, the next band of its spin lies 0.97 eV lower. Among the states within 0.1 eV of the edge, that vertical distance falls to about 0.66 eV.", "The gap of these bands, 1.13 eV, is well under HSE06's, 2.14, so their edges may be other states than the real ones, or have other shapes.", "The magnetic cell is twice as large as the crystal's primitive cell. That folds the bands, so the next band can be the same one, brought from another wavevector.", "The remaining notes are on the crystal's structure and ground state.", "The ground state's moments on plutonium are the spins alone, without the orbital moments that spin–orbit coupling brings. The real moments on plutonium, and their order, may be quite different, or they may vanish."]}, "run_times": {"this_property": ["r²SCAN single point with band energies, 5 runs (24 atoms, 108 k-points, spin-polarised): from 2.2 min (bands at 45 k-points) to 3.8 min (bands at 320 k-points) on 16 vCPUs (Intel Xeon), summing to 16 min.", "BoltzTraP2, band interpolation and Boltzmann transport (24 atoms, 18 bands, 558 irreducible k-points): 6 s on 4 vCPUs (AMD EPYC).", "Together these used 4.2 vCPU-hours."]}}